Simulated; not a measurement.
{"material": "amorphous SiO₂/largely crystalline HfO₂ with an oxide layer of Y, at 3.6×10¹⁴ cations/cm²", "family": "thinner and thicker dipole layers between amorphous silica and largely crystalline hafnia", "design": {"dopant": "Y", "codopant": null, "share": 50, "cations": 4}, "added_cations_1e14_per_cm2": {"Y": 3.63}, "method": "Learned potentials made this structure. NEP89 quenched the two films, and PET-MAD relaxed them, and then, with every mass set to 25 u, melted the middle of the stack at 5000 K, held it at 3200 K for 4.5 ps, cooled it to 1400 K in 9 ps and then to 100 K, and relaxed it. r²SCAN at 500 eV (PAW, Γ point, dipole correction) then relaxed it for up to 12 steps, towards 0.12 eV/Å. Atoms tagged 0 stayed where the potentials put them, and those tagged 2 moved as one body. The undoped stacks' and crystalline oxides' values were calculated beforehand in the DFT code, with the same PAW files. A threshold shift is the vacuum step of a blank, which is the same stack with a layer of HfO₂, less this stack's. The blank's layer has as many cations as this one. What HSE06 adds to the blank is taken from a blank with eight. No cell was tested for whether bonds still join the silica to the hafnia.", "check_against_measurements": "At this dose the method failed its check. With La, Al and Y, mean shifts from the blank were 0.165 V off, where predicting no shift gives 0.166, though the three came out in the measured order. From the stack with no layer, which wasn't the check's zero, they were 0.05 V off. The measured values were interpolated or scaled from other doses, and the other elements and quantities are unchecked at this one. Measured with Y alone, in other stacks: −0.14 V for 0.1 nm of its oxide, and −0.22 V for 0.7 nm (Zheng et al., IEEE Transactions on Electron Devices, 2022).", "limits": "There is no silicon channel, gate metal or fixed charge, and the layer was put at the interface by hand. The potentials have no explicit long-range electrostatics. PET-MAD's energies favour large dipoles more than r²SCAN's do, so it probably exaggerates differences between layers. The slab's free faces can set its gap. The melt's height is fixed by an assumed volume for each oxide, which the added thickness mostly repeats.", "note": "This is one small glass. Its step scatters from glass to glass by 0.6 to 1.2 V, depending on the layer, so only the mean of many is a prediction. A state's shares are as the DFT code divides it among the atoms, and another division would give other shares.", "zero_of_the_shifts": "The blank only adds HfO₂ to HfO₂, which should shift nothing, yet its vacuum step lies 0.21 ± 0.05 V from that of the stack with no layer, for an unknown cause. So the zero of these shifts is unsure by about that much, and those from the blank were mostly more negative than the measured ones. This layer's mean shift is negative from the blank and positive from the stack with no layer, so the calculation doesn't show which way it moves a threshold.", "threshold_shift_of_all_cells_V": {"mean": -0.165, "standard_error": 0.071, "cells": 128, "mean_from_the_stack_with_no_layer": 0.048}, "r2SCAN": {"vacuum_step_hafnia_less_silica_eV": -1.313, "slab_gap_eV": 4.278, "highest_filled_state_shares": {"Si": 0.01, "O": 0.96, "Hf": 0.02, "Y": 0.01}, "lowest_empty_state_shares": {"Si": 0.0, "O": 0.4, "Hf": 0.6, "Y": 0.0}, "threshold_shift_V": -0.851, "largest_force_left_eV_per_angstrom": 0.115, "dopants": {"Y": {"effective_coordination_number": 4.74, "oxygen_bond_angstrom": 2.234, "share_of_its_oxygens_on_Si": 0.37, "share_of_its_oxygens_on_Hf": 0.68}}, "Si_O_Si_bridges": 44, "oxygens_on_one_Si": 8, "O_O_bonds": 0}, "structure_from_the_learned_potentials": {"cell_angstrom": [10.5, 10.5, 27.0], "elements": "Si Si O O Si O Si O O O O O Si O O O Si O O O O Si O O Si O O O O O Si O O O O O O Si O O Si O O O Si O O O O O O Si O Si O O O Si O Si Si O Si Si Si Si Si O Si O Si O O O O Hf O Hf O O Hf O O Hf Hf Hf O Hf Hf O Hf O O O O O O O O Hf Hf O O O Hf Hf O Hf O O O O O Hf O O Hf Hf O O O Hf O O O O O Hf O O O Hf Hf O O O O Hf Hf Hf O O O O Y O O O O Y O Y O Y", "tags": "1110110010101001010011110011100110001110111001110010000001111010000001102221222211111211211112222121222122122211211222111121112111222122112121211111111111", "positions_angstrom": [[1.459, 6.875, 12.556], [3.191, 5.1, 10.683], [8.097, 8.324, 12.299], [8.092, 8.083, 7.519], [0.234, 2.826, 8.863], [6.805, 6.337, 13.594], [3.524, 4.917, 7.544], [3.116, 3.634, 6.6], [1.282, 9.603, 9.371], [4.098, 6.416, 5.053], [3.946, 3.739, 11.201], [0.769, 2.7, 5.624], [9.006, 7.363, 11.292], [2.774, 8.664, 6.023], [2.64, 6.227, 7.186], [7.605, 1.397, 9.529], [5.498, 5.743, 5.685], [0.436, 4.093, 9.79], [1.29, 6.825, 5.097], [4.812, 10.078, 5.617], [3.936, 8.954, 10.205], [5.257, 3.254, 10.373], [4.156, 6.386, 10.785], [6.167, 2.456, 11.458], [6.309, 0.128, 5.811], [5.06, 5.32, 7.192], [6.468, 8.729, 14.55], [5.406, 8.177, 12.207], [3.154, 4.716, 9.102], [6.863, 2.955, 7.254], [2.055, 2.389, 6.58], [5.202, 2.259, 9.067], [10.485, 7.36, 11.98], [10.346, 6.828, 7.438], [1.585, 2.335, 8.138], [8.13, 5.674, 8.532], [0.217, 10.232, 11.84], [7.964, 1.673, 13.927], [8.489, 1.722, 12.278], [6.619, 6.899, 5.629], [0.877, 0.27, 10.51], [10.478, 1.568, 9.964], [8.118, 6.019, 11.133], [3.594, 10.123, 8.052], [2.75, 7.057, 5.792], [8.412, 3.602, 10.503], [6.129, 4.577, 9.914], [6.795, 1.797, 16.769], [6.418, 1.572, 5.052], [9.166, 7.465, 5.197], [1.255, 10.384, 14.657], [3.431, 10.082, 6.446], [10.021, 4.987, 5.686], [7.791, 7.989, 5.912], [2.642, 0.963, 6.082], [6.151, 4.342, 5.078], [6.517, 0.387, 7.396], [4.06, 7.879, 11.386], [9.292, 7.796, 9.765], [2.898, 9.965, 9.496], [7.687, 2.189, 10.956], [9.66, 3.036, 7.607], [7.69, 4.984, 9.957], [9.029, 7.041, 8.358], [10.364, 6.546, 5.827], [6.956, 3.012, 5.621], [6.589, 1.735, 8.282], [8.534, 3.008, 5.225], [9.867, 3.431, 6.032], [2.529, 0.691, 10.567], [6.678, 7.895, 13.191], [7.341, 9.453, 5.358], [6.15, 7.272, 21.942], [8.542, 9.021, 19.935], [3.342, 0.271, 21.89], [5.785, 3.684, 16.664], [5.821, 2.022, 20.131], [9.959, 0.268, 20.42], [6.149, 0.272, 21.942], [3.293, 9.022, 19.933], [0.371, 6.982, 15.965], [7.308, 7.249, 17.865], [1.895, 0.169, 17.646], [3.19, 1.956, 17.738], [0.603, 3.746, 16.772], [7.294, 9.021, 21.52], [4.362, 9.27, 16.118], [8.394, 2.142, 17.887], [4.708, 7.272, 20.416], [4.424, 0.346, 18.303], [3.261, 9.095, 17.788], [1.755, 2.169, 16.09], [10.142, 9.023, 16.341], [5.821, 5.521, 20.13], [3.292, 2.023, 19.933], [0.9, 0.268, 21.946], [3.292, 5.525, 19.933], [9.646, 5.206, 16.197], [8.59, 3.772, 21.894], [8.337, 5.528, 17.816], [2.045, 5.519, 21.52], [6.149, 3.773, 21.944], [0.57, 9.02, 20.132], [4.411, 7.326, 18.238], [7.295, 5.521, 21.521], [2.045, 2.019, 21.52], [9.814, 4.888, 13.179], [7.294, 2.02, 21.521], [0.9, 3.77, 21.948], [3.34, 3.771, 21.888], [7.201, 3.835, 18.145], [2.023, 7.54, 17.281], [8.542, 2.022, 19.936], [8.392, 5.322, 14.398], [1.657, 5.349, 16.198], [3.342, 7.272, 21.892], [9.958, 7.269, 20.421], [4.709, 3.772, 20.416], [9.045, 0.598, 14.538], [9.741, 3.812, 18.349], [9.751, 2.199, 16.435], [3.062, 5.671, 17.686], [0.57, 5.519, 20.134], [4.488, 5.378, 16.346], [2.053, 3.754, 18.132], [9.821, 7.098, 18.171], [0.569, 2.02, 20.135], [5.866, 0.186, 15.818], [4.556, 3.568, 18.235], [4.388, 1.966, 15.981], [0.902, 7.269, 21.945], [2.046, 9.018, 21.519], [9.958, 3.769, 20.421], [7.09, 9.639, 16.945], [8.591, 7.272, 21.895], [8.591, 0.27, 21.893], [7.04, 5.3, 16.137], [0.34, 0.463, 16.328], [4.709, 0.273, 20.417], [8.654, 8.851, 17.807], [5.82, 9.022, 20.13], [9.47, 0.296, 18.223], [8.542, 5.523, 19.935], [7.88, 3.222, 14.421], [9.99, 9.309, 13.667], [6.489, 0.985, 14.095], [2.653, 7.934, 12.204], [1.62, 2.632, 13.029], [1.29, 7.09, 14.142], [5.808, 7.317, 16.286], [1.909, 5.472, 11.713], [0.109, 3.475, 11.874], [9.205, 7.234, 14.767], [2.68, 1.447, 14.178]]}, "structure_after_r2SCAN": {"cell_angstrom": [10.5, 10.5, 27.0], "elements": "Si Si O O Si O Si O O O O O Si O O O Si O O O O Si O O Si O O O O O Si O O O O O O Si O O Si O O O Si O O O O O O Si O Si O O O Si O Si Si O Si Si Si Si Si O Si O Si O O O O Hf O Hf O O Hf O O Hf Hf Hf O Hf Hf O Hf O O O O O O O O Hf Hf O O O Hf Hf O Hf O O O O O Hf O O Hf Hf O O O Hf O O O O O Hf O O O Hf Hf O O O O Hf Hf Hf O O O O Y O O O O Y O Y O Y", "tags": "1110110010101001010011110011100110001110111001110010000001111010000001102221222211111211211112222121222122122211211222111121112111222122112121211111111111", "positions_angstrom": [[1.57, 6.789, 12.455], [3.263, 5.056, 10.647], [8.217, 8.234, 12.267], [8.092, 8.083, 7.519], [0.224, 2.767, 8.861], [6.928, 6.266, 13.628], [3.524, 4.917, 7.544], [3.116, 3.634, 6.6], [1.339, 9.481, 9.354], [4.098, 6.416, 5.053], [3.996, 3.698, 11.184], [0.769, 2.7, 5.624], [9.1, 7.281, 11.255], [2.774, 8.664, 6.023], [2.64, 6.227, 7.186], [7.622, 1.364, 9.498], [5.498, 5.743, 5.685], [0.471, 3.964, 9.861], [1.29, 6.825, 5.097], [4.812, 10.078, 5.617], [4.039, 8.95, 10.192], [5.307, 3.226, 10.365], [4.238, 6.34, 10.708], [6.23, 2.442, 11.444], [6.309, 0.128, 5.811], [5.06, 5.32, 7.192], [6.735, 8.669, 14.438], [5.503, 8.073, 12.177], [3.16, 4.669, 9.084], [6.863, 2.955, 7.254], [2.055, 2.389, 6.58], [5.208, 2.231, 9.068], [10.578, 7.262, 11.934], [10.346, 6.828, 7.438], [1.585, 2.335, 8.138], [8.13, 5.674, 8.532], [0.208, 10.146, 11.791], [7.971, 1.49, 13.816], [8.567, 1.724, 12.212], [6.619, 6.899, 5.629], [0.866, 0.149, 10.453], [10.472, 1.437, 9.884], [8.15, 5.982, 11.11], [3.594, 10.123, 8.052], [2.75, 7.057, 5.792], [8.444, 3.566, 10.42], [6.154, 4.552, 9.899], [7.22, 1.381, 16.603], [6.418, 1.572, 5.052], [9.166, 7.465, 5.197], [1.504, 10.219, 14.458], [3.431, 10.082, 6.446], [10.021, 4.987, 5.686], [7.791, 7.989, 5.912], [2.642, 0.963, 6.082], [6.151, 4.342, 5.078], [6.517, 0.387, 7.396], [4.157, 7.822, 11.33], [9.347, 7.782, 9.75], [2.936, 9.908, 9.499], [7.736, 2.173, 10.907], [9.66, 3.036, 7.607], [7.718, 4.951, 9.936], [9.029, 7.041, 8.358], [10.364, 6.546, 5.827], [6.956, 3.012, 5.621], [6.589, 1.735, 8.282], [8.534, 3.008, 5.225], [9.867, 3.431, 6.032], [2.51, 0.62, 10.566], [6.812, 7.798, 13.111], [7.341, 9.453, 5.358], [6.647, 6.899, 21.71], [9.039, 8.648, 19.703], [3.84, -0.102, 21.658], [6.264, 3.306, 16.367], [6.318, 1.649, 19.899], [10.456, -0.105, 20.188], [6.646, -0.101, 21.711], [3.79, 8.65, 19.701], [0.71, 6.664, 15.892], [7.746, 6.892, 17.759], [2.361, -0.182, 17.573], [3.69, 1.637, 17.55], [1.042, 3.408, 16.524], [7.791, 8.648, 21.288], [4.675, 8.907, 15.912], [8.844, 1.774, 17.65], [5.205, 6.899, 20.184], [4.928, -0.02, 18.04], [3.676, 8.713, 17.601], [2.223, 1.795, 15.99], [10.561, 8.744, 16.129], [6.318, 5.148, 19.898], [3.789, 1.65, 19.701], [1.398, -0.104, 21.714], [3.789, 5.152, 19.702], [10.016, 4.829, 15.951], [9.088, 3.4, 21.662], [8.763, 5.171, 17.622], [2.543, 5.146, 21.289], [6.647, 3.4, 21.712], [1.068, 8.647, 19.901], [4.859, 6.96, 18.004], [7.792, 5.148, 21.289], [2.542, 1.646, 21.289], [9.85, 4.696, 12.973], [7.792, 1.648, 21.289], [1.397, 3.397, 21.717], [3.838, 3.399, 21.657], [7.682, 3.452, 17.87], [2.418, 7.199, 17.122], [9.039, 1.65, 19.704], [8.573, 5.171, 14.306], [2.036, 5.057, 15.992], [3.839, 6.899, 21.66], [10.455, 6.896, 20.189], [5.206, 3.4, 20.184], [9.022, 0.377, 14.349], [10.224, 3.447, 18.116], [10.205, 1.826, 16.192], [3.506, 5.306, 17.444], [1.067, 5.147, 19.902], [4.881, 4.987, 16.099], [2.513, 3.445, 17.89], [10.275, 6.744, 17.92], [1.066, 1.647, 19.904], [6.168, -0.16, 15.676], [5.055, 3.197, 18.01], [4.791, 1.659, 15.786], [1.399, 6.896, 21.714], [2.544, 8.645, 21.288], [10.455, 3.396, 20.19], [7.433, 9.236, 16.798], [9.088, 6.899, 21.663], [9.088, -0.103, 21.661], [7.388, 5.054, 16.038], [0.854, 0.134, 16.289], [5.206, -0.1, 20.186], [9.034, 8.498, 17.581], [6.317, 8.65, 19.898], [9.919, -0.065, 18.012], [9.039, 5.151, 19.704], [7.836, 3.014, 14.461], [10.12, 9.165, 13.676], [6.504, 0.808, 13.894], [2.73, 7.886, 12.112], [1.755, 2.592, 13.193], [1.441, 6.904, 14.036], [6.244, 7.028, 16.126], [2.002, 5.407, 11.649], [0.227, 3.188, 11.891], [9.342, 6.987, 14.858], [2.976, 1.255, 13.972]]}, "run_times": ["melt and quench of 2 cells with the learned potential PET-MAD, 64 runs (154 atoms): 2,004 to 4,438 s each on 4 vCPUs (AMD EPYC, Intel Xeon).", "r²SCAN relaxation, 128 runs (154 atoms): 98 to 738 s each on 16 vCPUs (AMD EPYC, Intel Xeon).", "HSE06 single point, 4 runs (154 atoms): 364 to 607 s each on 16 vCPUs (AMD EPYC)."]}